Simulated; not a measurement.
{"formula": "Cs2WBr2Cl4", "space_group": "I4/mmm", "property": "effective masses", "method": {"name": "r²SCAN+U+rVV10 without spin–orbit coupling or phonons, as the bare bands' conductivity masses, averaged over each edge's carriers at 300 K", "program": "The DFT code and BoltzTraP2 26.3.1"}, "notes": ["A carrier's mass is the harmonic mean over directions.", "The distance to the next band is the least at one k-point, among the states within 0.1 eV of the edge.", "Spin–orbit coupling on its heavy atoms can change the masses markedly.", "Spin–orbit coupling splits a degenerate valence top, and can make the holes' density-of-states mass lighter.", "The moments are held in their order, which a real crystal may have lost at 300 K. Another order, even of nearly the same energy, can halve or double a heavy mass.", "Values are capped at 50 mₑ. A heavier mass is only rough, and the interpolation's noise can make it far too light.", "These masses can depend strongly on the U, and with the same U two codes differed by a quarter in one of our tests. Real carriers in such a crystal may hop as small polarons, which are left out.", "The remaining notes are on the crystal's structure and ground state.", "The magnetic orders were compared without spin–orbit coupling, which is strong on W, and can change which is lowest.", "r²SCAN+U+rVV10 can choose the wrong magnetic order, or give one to a crystal that really has none."], "caution": "Some of these results are doubtful; see the notes after them.", "values": {"electron_mass_mₑ": 3.0, "electron_masses_by_direction_mₑ": {"in the ab plane": 2.0, "along c": "over 50"}, "electron_density_of_states_mass_mₑ": 3.8, "effective_density_of_conduction_states_at_300_K_per_cm3": 1.9e+20, "distance_to_the_next_conduction_band_of_its_spin_eV": 0.96, "hole_mass_mₑ": 6.3, "hole_masses_by_direction_mₑ": {"in the ab plane": 4.7, "along c": 18}, "hole_density_of_states_mass_mₑ": 7.4, "effective_density_of_valence_states_at_300_K_per_cm3": 5.1e+20, "distance_to_the_next_valence_band_of_its_spin_eV": 0.0}, "structure": {"cell": {"a": 7.325, "c": 10.472}, "sites": [["Cs", "4d", 0, 0.5, 0.25], ["W", "2a", 0, 0, 0], ["Br", "4e", 0, 0, 0.2475], ["Cl", "8h", 0.2304, 0.2304, 0]], "relaxed_in": "r²SCAN+U+rVV10 (U = 3 eV on W)", "starting_structure": "a calculated one from the Alexandria database"}, "ground_state": {"method": "r²SCAN+U+rVV10", "program": "dft", "energy_above_hull_meV_per_atom": 0, "magnetic_order": "antiferromagnetic"}, "notes_on_the_results": {"notes": ["Electrons: 2.02 mₑ in the ab plane and 59000 along c, with a harmonic mean of 3.03. Their density-of-states mass, with all bands and valleys, is 3.79 mₑ. At the edge's own wavevector, the next band of its spin lies 0.96 eV higher. Among the states within 0.1 eV of the edge, that vertical distance is no smaller.", "Two bands of one spin meet at the valence top, to within 5 meV.", "The magnetic cell is twice as large as the crystal's primitive cell. That folds the bands, so the next band can be the same one, brought from another wavevector.", "The remaining notes are on the crystal's structure and ground state.", "The gap in r²SCAN+U+rVV10 may be too narrow, but a U on Mo or W can also open a gap in a crystal that is really a metal."], "on_the_method": {"known_error": "We have no test on magnets or on bands as narrow as its electrons' and holes', whose masses depend strongly on the functional and the U, and whose real carriers often hop as small polarons."}}, "run_times": {"this_property": ["r²SCAN+U+rVV10 single point with band energies, 6 runs (18 atoms, 64 k-points, spin-polarised): from 18 s (bands at 18 k-points) to 2.3 min (bands at 320 k-points) on 16 vCPUs, summing to 6.2 min.", "BoltzTraP2, band interpolation and Boltzmann transport (18 atoms, 6 bands, 145 irreducible k-points): 3 s on 4 vCPUs (AMD EPYC).", "Together these used 99 vCPU-minutes."]}}